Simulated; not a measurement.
{"formula": "CrSe2", "space_group": "R3m", "property": "phonon spectrum", "method": {"name": "harmonic phonons by finite displacements in r²SCAN+rVV10", "program": "The DFT code for the forces and phonopy 4.13 for the dynamical matrices, with our own scripts for the force constants, their interpolation and the sums", "known_error": "In our tests of r²SCAN on magnetic insulators, mostly with a U, the highest optical frequency at Γ, without any longitudinal shift, was typically 1% from the measured one and at worst 35% (17 crystals), and the entropy, which lacks the spins' part, up to 22% too low (4). Those tests had phonopy's usual interpolation, and not this one, which hasn't been tested against measurement. It's least sure for the softest sound waves, which it can make too stiff or too soft, and so for the displacements, above all in layers, chains or molecules."}, "notes": ["The force constants are from frozen waves at 8 distinct wavevectors, on a superlattice that is at least 6 Å across.", "In its magnetic state the force constants repeat in a cell 2 times the primitive one, in which modes are counted.", "The LO–TO splitting is from Born charges and ε∞ found by perturbation theory with PBEsol+U, on the crystal as relaxed in PBEsol+U, with a U of 2.8 eV on Cr, so the longitudinal modes and the highest frequency are less sure than the rest.", "The modes are counted in a larger cell than the crystal's primitive one, and each wave holds several of the crystal's own. So Γ, the zone's boundary and a wave that doubles the cell are here the larger cell's, and no frequency counts as the crystal's value at one of those.", "The sums over the modes are given whether or not the crystal survives to each temperature, and leave out anharmonicity, thermal expansion and the spins' part.", "An instability between the calculated wavevectors could be missed, as could a weak one to a uniform strain.", "The Debye temperature is that of a Debye spectrum with the same mean frequency, and can lie far from the usual one, which rests on the sound waves.", "Wavevectors q are in the reciprocal axes of the conventional cell.", "The remaining notes are on the crystal's structure and ground state.", "Without a U, the gap in r²SCAN+rVV10 of a compound with moments on an open d shell can be several times too narrow.", "r²SCAN+rVV10 can choose the wrong magnetic order, or give one to a crystal that really has none."], "caution": "Some of these results are doubtful; see the notes after them.", "structure": {"cell": {"a": 3.302, "c": 19.253}, "sites": [["Cr", "3a", 0, 0, 0], ["Se", "3a", 0, 0, 0.252], ["Se", "3a", 0, 0, 0.4148]], "relaxed_in": "r²SCAN+rVV10", "starting_structure": "a guess, made by putting other elements into another crystal's structure, and relaxing or resizing it with learned potentials"}, "values": {"has_imaginary_modes": false, "highest_frequency_cm-1": 337, "dispersion_in_the_larger_cell_cm-1": {"(ζ, 0, 0)": {"ζ = 0": [0, 0, 0, 110, 120, 136, 137, 147, 153, 175, 184, 204, 273, 285, 286, 288, 319, 336], "ζ = 3/8*": [30, 41, 71, 101, 104, 140, 145, 149, 151, 174, 181, 199, 278, 288, 289, 297, 312, 331], "ζ = 3/4*": [62, 67, 77, 78, 121, 121, 145, 146, 164, 166, 189, 190, 285, 286, 298, 298, 317, 318], "ζ = 9/8*": [39, 47, 70, 101, 104, 138, 142, 146, 150, 179, 183, 196, 278, 287, 288, 298, 312, 332], "ζ = 3/2": [22, 24, 44, 114, 125, 134, 135, 144, 150, 177, 182, 196, 273, 283, 286, 287, 319, 337]}, "(ζ, ζ, 0)": {"ζ = 0": [0, 0, 0, 110, 120, 136, 137, 147, 153, 175, 184, 204, 273, 284, 287, 288, 319, 336], "ζ = 1/6*": [78, 79, 92, 92, 127, 128, 148, 148, 167, 168, 185, 186, 283, 283, 299, 300, 309, 310], "ζ = 1/4*": [71, 80, 113, 116, 124, 141, 141, 161, 166, 171, 174, 188, 278, 281, 287, 293, 308, 313], "ζ = 1/3*": [79, 88, 117, 126, 135, 140, 146, 166, 169, 170, 173, 186, 274, 278, 280, 291, 306, 307], "ζ = 1/2": [107, 111, 123, 128, 143, 146, 146, 149, 173, 175, 182, 184, 278, 279, 284, 285, 302, 303]}, "(0, 0, ζ)": {"ζ = 0": [0, 0, 0, 110, 120, 136, 137, 147, 153, 175, 184, 204, 273, 283, 286, 288, 319, 336], "ζ = 3/8*": [9, 10, 16, 110, 121, 136, 137, 146, 152, 176, 184, 202, 273, 283, 286, 287, 319, 336], "ζ = 3/4*": [17, 17, 31, 112, 123, 135, 136, 145, 151, 177, 183, 200, 273, 283, 286, 287, 319, 336], "ζ = 9/8*": [21, 22, 40, 113, 125, 134, 135, 144, 150, 177, 182, 197, 273, 283, 286, 287, 319, 337], "ζ = 3/2": [22, 24, 44, 114, 125, 134, 135, 144, 150, 177, 182, 196, 273, 283, 286, 287, 319, 337]}}, "density_of_states": {"bin_width_cm-1": 20, "percent_of_modes": [0, 1, 2, 3, 5, 9, 10, 14, 15, 7, 0, 0, 0, 7, 16, 9, 2]}, "mean_frequency_cm-1": 189, "mean_frequency_by_element_cm-1": {"Cr": 250, "Se": 158}, "debye_temperature_of_the_mean_frequency_K": 362, "widest_gap_cm-1": 67, "branch_groups": [{"branches": 12, "range_cm-1": [0, 204], "kinetic_energy_percent": {"Se": 88, "Cr": 12}}, {"branches": 6, "range_cm-1": [271, 337], "kinetic_energy_percent": {"Cr": 77, "Se": 23}}], "zero_point_energy_meV_per_atom": 35.1, "vibrational_free_energy_meV_per_atom": {"50 K": 35, "100 K": 31, "200 K": 15, "298 K": -13, "600 K": -139, "1000 K": -365}, "vibrational_entropy_J_per_K_mol_atoms": {"50 K": 2.7, "100 K": 9.7, "200 K": 22.2, "298 K": 31.0, "600 K": 47.7, "1000 K": 60.3}, "isochoric_heat_capacity_J_per_K_mol_atoms": {"50 K": 5.9, "100 K": 14.3, "200 K": 21.1, "298 K": 23.1, "600 K": 24.4, "1000 K": 24.8}, "isochoric_specific_heat_at_298_K_J_per_g_K": 0.329, "mean_on_site_force_constant_N_per_m": {"Cr": 212, "Se": 133}, "rms_displacement_along_one_axis_at_298_K_Å": {"Cr": 0.084, "Se": 0.09}, "rms_displacement_along_one_axis_at_0_K_Å": {"Cr": 0.041, "Se": 0.041}, "rms_displacement_by_axis_at_298_K_Å": {"Cr": {"c": 0.096, "perpendicular to c": 0.078}, "Se": {"c": 0.094, "perpendicular to c": 0.087}}}, "ground_state": {"method": "r²SCAN+rVV10", "program": "dft", "energy_above_hull_meV_per_atom": 151, "magnetic_order": "antiferromagnetic", "kind_of_order_is_decided_in_this_method": false}, "notes_on_the_results": {"notes": ["For the interpolation, each force constant, apart from the dipoles' part, which is summed by Ewald's method, is shared among its pair's periodic images, with weights that fall as the seventh power of their distance, and the shares are then adjusted to meet Born and Huang's conditions of rotational invariance and zero stress. That leaves the modes at the superlattice's own wavevectors as they were calculated.", "At Γ the optical modes are at 110, 120, 136, 137, 147, 153, 175, 184, 204, 273, 283, 286, 288, 319 and 336 cm⁻¹. That is without the field of a longitudinal wave, which raises no mode above the highest.", "On the zone's boundary, where a wave doubles the cell, the lowest mode at each point is 22 cm⁻¹ at q = (0, 0, 3/2), 63 cm⁻¹ at q = (1/4, 0, 1/4), 65 cm⁻¹ at q = (0, 1/4, 5/4), 107 cm⁻¹ at q = (1/2, 0, 1/2) and 112 cm⁻¹ at q = (1/4, 1/4, 3/4). The softest has 75% of its kinetic energy on Se and 25% on Cr, and moves the atoms mostly perpendicular to c.", "The displacements are rough, since they rest on long waves that slide layers, chains or molecules past one another.", "The forces are those of its calculated antiferromagnetic order at 0 K.", "The dispersion's lines are in the reciprocal axes of the conventional cell, and run from Γ up to the wave that doubles the cell in which modes are counted, so each point also has the modes that are folded onto it. A point with * is interpolated, which is least sure for the lowest branches, and can make a real mode imaginary, or an imaginary one real. At ζ = 0 the longitudinal modes have their shift for that direction. On a superlattice under 10 Å across, a low mode with * can be off by half or more, as one was in our test of HfVGe. The moments make some equivalent directions unlike. Each line is only one of those, and its indices don't say which.", "The remaining notes are on the crystal's structure and ground state.", "Another structure of this formula, one from the Materials Project in space group P-3m1, lies 107 meV per atom below the crystal.", "The magnetic order is undecided, since the states that were compared may fill their orbitals differently.", "In its magnetic order, a distortion strains the crystal by up to 0.8% and shifts atoms by up to 0.01 Å, which is averaged out in the structure that is given."]}, "run_times": {"this_property": ["r²SCAN+rVV10 single point, 163 runs (spin-polarised): from 25 s (12 atoms, 240 k-points) to 2.9 min (24 atoms, 120 k-points) on 16 vCPUs (Intel Xeon), summing to 4.0 h.", "PBEsol+U single point, 9 runs (12 atoms, spin-polarised): from 14 s (24 k-points, light settings) to 41 s (48 k-points) on 4 vCPUs (Intel Xeon), summing to 3.9 min.", "PBEsol+U single point (12 atoms, 192 k-points, spin-polarised): 36 s on 16 vCPUs (Intel Xeon).", "PBEsol+U search for the lowest filling of the orbitals, 2 runs (12 atoms, 12 k-points, spin-polarised, light settings): 19 to 25 s each on 4 vCPUs (Intel Xeon).", "PBEsol+U relaxation, 2 runs (12 atoms, 168 k-points, spin-polarised): 44 s (2 steps) and 1.9 min (8 steps) on 16 vCPUs (Intel Xeon).", "PBEsol+U single point with band energies, 4 runs (12 atoms, 168 k-points, spin-polarised): from 34 s (bands at 75 k-points) to 76 s (bands at 246 k-points) on 16 vCPUs (Intel Xeon), summing to 3.6 min.", "PBEsol+U DFPT permittivity and Born charges with their ground state (12 atoms, 168 k-points, 550-point k-mesh for the density and further k-points of its own for the field's response, spin-polarised): 11 min on 32 vCPUs (Intel Xeon).", "phonopy, phonon spectrum and thermal properties from given force constants (6 atoms): 2 s on 4 vCPUs (Intel Xeon).", "phonopy, phonon spectrum and thermal properties from given force constants (6 atoms): 72 s on 1 vCPU (Intel Xeon).", "phonopy, phonon density of states from given force constants (6 atoms): 31 s on 1 vCPU (Intel Xeon).", "phonopy, phonon dispersion from given force constants (6 atoms): 1 s on 1 vCPU (Intel Xeon).", "Together these used 73 vCPU-hours."]}}